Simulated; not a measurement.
{"formula": "OsS2", "space_group": "Pa-3", "property": "the formation energy and the cohesive energy", "method": {"name": "the RPA on formation and cohesion, starting from the crystal as relaxed in r²SCAN", "program": "VASP 6.6.1", "as_run": ["VASP calculated the energy by the RPA, with exact exchange, on r²SCAN's orbitals, for the structure that r²SCAN relaxed, and moved no atom."], "by_quantity": ["formation energy, cohesive energy: RPA"], "in_general": "Exact exchange plus correlation in the random-phase approximation (RPA), on r²SCAN's orbitals, for the relaxed crystal, its elements and most free atoms, without vibrations. It takes metals and magnets. In our tests it missed 41 measured formation enthalpies by 0.05 eV per atom on average, and r²SCAN by 0.07. Twelve light insulators' cohesive energies were 0.1 to 0.4 eV per atom below the measurements in Goldzak et al. (2022). VASP gives the exchange and correlation energies. In a second check, our DFT code repeats them for the crystal and most elements, but no free atom. Our own scripts combine and extrapolate runs with several cutoffs, k-meshes, boxes and frozen cores.", "caveats": ["The error is judged from the changes with the k-mesh and from tests against a second program. The cohesive energy's error also has an allowance for the free atoms, which is largest, and partly a guess, for an open d shell. Both errors leave out the RPA's own error.", "The RPA's orbitals, r²SCAN's and not PBEsol's, were chosen here partly because they matched measured energies and volumes slightly better, in tests that may have included this crystal."]}, "notes": ["VASP calculated the energy by the RPA, with exact exchange, on r²SCAN's orbitals, for the structure that r²SCAN relaxed, and moved no atom.", "The error is judged from the changes with the k-mesh and from tests against a second program. The cohesive energy's error also has an allowance for the free atoms, which is largest, and partly a guess, for an open d shell. Both errors leave out the RPA's own error. Between two forms of one formula the elements cancel, which usually leaves an error of 0.01 to 0.025 eV per atom. The calculations went as far as 64 k-points for OsS₂."], "structure": {"cell": {"a": 5.638}, "sites": [["Os", "4a", 0, 0, 0], ["S", "8c", 0.385, 0.385, 0.385]], "relaxed_in": "r²SCAN", "starting_structure": "a measured one from the Crystallography Open Database"}, "values": {"formation_energy_by_the_RPA_in_eV_per_atom": -0.45, "cohesive_energy_by_the_RPA_in_eV_per_atom": 5.17}, "notes_on_the_results": {"notes": ["Formation energy by the RPA: −0.45 ± 0.03 eV per atom, from hcp Os (space group P6_3/mmc) and orthorhombic S₈ (space group Fddd), whose energies were found beforehand. That form of S is over our size limit for this set-up of the RPA, so its energy is taken as that of rhombohedral S₆ (space group R-3), less the 40 meV per atom by which r²SCAN+rVV10 puts that above it. Solid Os and S are as r²SCAN+rVV10 relaxed them.", "r²SCAN itself gives a formation energy of −0.496 eV per atom.", "Cohesive energy by the RPA: 5.17 ± 0.21 eV per atom, from free atoms, without zero-point motion. For comparison, it gives 8.7 ± 0.6 for hcp Os and 2.73 for orthorhombic S₈, in eV per atom.", "r²SCAN itself gives a cohesive energy of 5.17 eV per atom. On the same structure as the RPA, exact exchange alone gives 1.6 eV per atom. All of these leave out spin–orbit coupling, which lowers a free atom of Os, whose shell is open. That alone would make a measured cohesive energy lower."], "on_the_method": {"uncertainty_of_the_calculation": {"formation energy": "0.03 eV per atom", "cohesive energy": "0.21 eV per atom"}}}, "run_times": {"this_calculation": ["Choice of k-meshes: 1 s on 4 vCPUs (Intel Xeon).", "VASP, r²SCAN ground state (12 atoms, 12×12×12 k-mesh): 2.6 min on 16 vCPUs (Intel Xeon).", "VASP, RPA@r²SCAN total energy with its ground state (12 atoms, 2×2×2 k-mesh, 400 eV cutoff, all bands, 267 eV response cutoff): 31 min on 32 vCPUs (Intel Xeon).", "VASP, RPA@r²SCAN total energy at reduced cutoffs with its ground state (12 atoms, 2×2×2 k-mesh, 320 eV cutoff, bands to 220 eV, 150 eV response cutoff): 3.7 min on 16 vCPUs (AMD EPYC).", "VASP, RPA@r²SCAN total energy at reduced cutoffs with its ground state, 2 runs (12 atoms, 320 eV cutoff, bands to 220 eV, 150 eV response cutoff): 14 min (3×3×3 k-mesh) and 48 min (4×4×4 k-mesh) on 32 vCPUs.", "Together these used 51 vCPU-hours."]}}